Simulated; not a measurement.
{"formula": "BaNbF6", "space_group": "C2/m", "property": "band gap", "method": {"name": "HSE06, without phonons or spin–orbit coupling", "program": "dft", "known_error": "In our one test on a magnet of a 4d or 5d metal HSE06's gap was about 2 eV wider than the measured one, and in 44 magnetic insulators of 3d metals it missed by 0.7 eV on average."}, "notes": ["The least direct gap is taken within one spin.", "An atomic sphere holds only a third to three quarters of a 4d or 5d ion's spin.", "Coordinates of k are in the reciprocal axes of the conventional cell.", "The remaining notes are on the crystal's structure and ground state.", "r²SCAN can choose the wrong magnetic order, or give one to a crystal that really has none."], "caution": "The crystal's structure or ground state is in some doubt; see the notes after the results.", "values": {"band_gap_eV": 2.27, "gap_type": "indirect, but nearly direct", "valence_top_at": "zone-boundary point k = (1, 0, −0.5)", "conduction_bottom_at": "zone-boundary point k = (0.5, 0.5, −0.5)", "least_direct_gap_eV": 2.29, "least_direct_gap_at": "zone-boundary point k = (0.5, 0.5, −0.5)", "sizes_of_the_largest_moments_within_atomic_spheres_μB": {"Nb": 0.49}}, "structure": {"cell": {"a": 6.718, "b": 7.646, "c": 4.822, "beta": 100.92}, "sites": [["Ba", "2a", 0, 0, 0], ["Nb", "2d", 0, 0.5, 0.5], ["F", "4i", 0.2131, 0, 0.5624], ["F", "8j", 0.1041, 0.317, 0.7775]], "relaxed_in": "r²SCAN", "starting_structure": "a calculated one from the Open Quantum Materials Database"}, "ground_state": {"method": "r²SCAN", "program": "dft", "energy_above_hull_meV_per_atom": 39, "band_gap_eV": 0.75, "magnetic_order": "ferromagnetic", "kind_of_order_is_decided_in_this_method": false}, "notes_on_the_results": {"notes": ["Both edges belong to the majority spin.", "The remaining notes are on the crystal's structure and ground state.", "The magnetic order is undecided, since the lowest states are too close to rank with confidence.", "The gap depends on the order: in r²SCAN and on the same k-points, another state, with opposed spins and no net moment, has a gap that is 0.09 eV wider."]}, "run_times": {"this_property": ["HSE06 single point with band energies (8 atoms, 60 k-points, bands at 5 k-points, spin-polarised): 28 s on 16 vCPUs (AMD EPYC)."]}}